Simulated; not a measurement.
{"formula": "LaIr2Si", "space_group": "I4_1/amd", "property": "optical response and colour of a metal", "method": {"name": "r²SCAN", "program": "dft", "known_error": "In our tests on 21 metals, its reflectance near 633 nm missed the measured one by 4 percentage points in the median, but by 19 to 28 in copper, TiN and AuAl₂, and in an earlier test by 38 in VN."}, "notes": ["The spectrum is that of independent particles, without local fields or spin–orbit coupling. The free electrons' damping isn't calculated, but taken as 0.1 eV. The transitions between bands are smeared by 0.1 eV, and their lifetimes, which would smooth peaks and dips, are left out.", "A reflectance is a flat surface's at normal incidence, and the colour is that of its mirror reflection in daylight. They and ε are means over polarisations. The film is free-standing and has that mean ε, and the sunlight is AM1.5G. The sphere is far smaller than the wavelength, and a value for a range is a mean over photon energy.", "r²SCAN misplaces the f levels of La, so the transitions from or to them are unreliable.", "The lowest plasmon is taken as the first energy at which ε₁ rises through zero with an ε₂ under 2, or under 5 if that zero is sharp. The strongest peak of energy loss can lie far higher. Over 8 eV ε₁ often grazes zero, so the plasmon can be many eV wide, and another zero could have counted. Its energy hasn't been tested against measurement."], "structure": {"origin_choice": 2, "cell": {"a": 4.142, "c": 35.39}, "sites": [["La", "8e", 0, 0.25, 0.0496], ["Ir", "4a", 0, 0.75, 0.125], ["Ir", "4b", 0, 0.25, 0.375], ["Ir", "8e", 0, 0.25, 0.228], ["Si", "8e", 0, 0.25, 0.1605]], "relaxed_in": "r²SCAN", "starting_structure": "a calculated one, made by putting other elements into a structure from the Materials Project or the Crystallography Open Database and relaxing it with the learned potential PET-OMat"}, "values": {"unscreened_plasma_energy_of_free_electrons_eV": 2.14, "least_unscreened_plasma_energy_over_polarisations_eV": 1.83, "polarisation_of_plasmon_and_onset": "across c", "lowest_plasmon_eV": 15.42, "interband_onset_eV": null, "reflectance_percent": {"450 nm": 50, "550 nm": 53, "633 nm": 53, "650 nm": 53}, "permittivity_at_633_nm": {"ε1": 6.3, "ε2": 23}, "interband_ε2": {"0.5 eV": 32, "0.75 eV": 32, "1 eV": 27, "1.25 eV": 31, "1.5 eV": 28, "2 eV": 23, "3 eV": 15, "5 eV": 8.3}, "colour_CIELAB": {"L*": 78, "a*": -1, "b*": 2, "C*": 3}, "sunlight_absorbed_by_an_opaque_piece_percent": 46, "daylight_through_a_10_nm_film_percent": 20, "width_of_hyperbolic_range_eV": 0.0, "absorption_of_a_small_sphere_in_water_um2_per_um3": {"400 to 700 nm": 13, "700 to 1350 nm": 3.9}, "mean_interband_ε2_from_800_to_2500_nm": 30}, "ground_state": {"method": "r²SCAN", "program": "dft", "energy_above_hull_meV_per_atom": 0, "magnetic_order": "none"}, "notes_on_the_results": {"notes": ["The free electrons' plasma energy is 2.14 eV (2.3 across c and 1.8 along c). The plasmon is given for light polarised across c, where the crystal conducts best. That polarisation's ε₁ first rises through zero at 0.34 eV, but with an ε₂ of 41 that is too damped to count as a plasmon. The lowest zero that is sharp, or has little loss, is the plasmon at 15.42 eV.", "For light polarised across c, the ε₂ of the transitions between bands is already over 1 at 0.3 eV, the lowest energy that is looked at, so no onset is given. A clear window, in which it stays under 1 just above the plasmon, is looked for only where the plasmon lies under 5 eV.", "The absorption of a small sphere of it in water has no strong, clear peak between 0.5 and 5 eV, but rises to 51 μm² per μm³ by 5 eV. The sphere's plasmon needs ε₁ near −3.5 and a small ε₂.", "From 3.64 eV to 4.18 eV, ε₁ is negative for one polarisation and positive for another, and that is the widest of several such stretches. But to count as hyperbolic it has to be larger in size than ε₂ in both, and no such range is 0.05 eV wide. Within that stretch it comes nearest at 3.84 eV, where ε is 1.9 + 11i across c and −2.3 + 12i along c."]}, "run_times": {"this_property": ["r²SCAN single point with independent-particle optics (16 atoms, 256 k-points, 128-point k-mesh for the optics, 276 bands, k·p interpolation between the k-points): 4.9 min on 4 vCPUs (Intel Xeon)."]}}